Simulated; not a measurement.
{"formula": "C14H13NO4S", "space_group": "P2_1", "property": "electric field gradients and quadrupole couplings", "method": {"name": "r²SCAN+rVV10", "program": "dft", "known_error": "In our tests on 74 crystals, 83 quadrupole couplings of various elements lay typically 10% from the measured ones, and within 25% four times in five, though small ones can be far off."}, "notes": ["The gradients are for atoms at rest. Vzz is the tensor's principal value of largest size. A coupling is the size of eQVzz/h, for the isotope's tabulated quadrupole moment Q (Stone, IAEA, INDC(NDS)-0833, 2021). A site's number counts its element's sites in the structure's order.", "Our tests had no ²H, and no ¹⁴N in a molecule. Where water or a CH₃, NH₃ or NH₄ group turns, a measured coupling is an average, and can be far smaller.", "The remaining notes are on the crystal's structure and ground state.", "In a crystal of molecules, the gap in r²SCAN+rVV10 was typically 35 to 45% narrower than by G₀W₀ in our tests."], "caution": "Some of these results are doubtful; see the notes after them.", "values": {"sites": {"C1": {"Vzz_1e21_V_per_m2": 3.81, "asymmetry": 0.84}, "C2": {"Vzz_1e21_V_per_m2": 3.08, "asymmetry": 0.13}, "C3": {"Vzz_1e21_V_per_m2": 2.85, "asymmetry": 0.16}, "C4": {"Vzz_1e21_V_per_m2": 3.09, "asymmetry": 0.08}, "C5": {"Vzz_1e21_V_per_m2": 3.69, "asymmetry": 0.09}, "C6": {"Vzz_1e21_V_per_m2": 2.9, "asymmetry": 0.4}, "C7": {"Vzz_1e21_V_per_m2": 3.04, "asymmetry": 0.22}, "C8": {"Vzz_1e21_V_per_m2": -2.17, "asymmetry": 0.89}, "C9": {"Vzz_1e21_V_per_m2": 3.13, "asymmetry": 0.07}, "C10": {"Vzz_1e21_V_per_m2": 3.25, "asymmetry": 0.09}, "C11": {"Vzz_1e21_V_per_m2": 2.84, "asymmetry": 0.12}, "C12": {"Vzz_1e21_V_per_m2": 3.1, "asymmetry": 0.07}, "C13": {"Vzz_1e21_V_per_m2": -2.24, "asymmetry": 0.09}, "C14": {"Vzz_1e21_V_per_m2": 3.2, "asymmetry": 0.26}, "H1": {"Vzz_1e21_V_per_m2": 2.86, "asymmetry": 0.05, "isotope": "2H", "quadrupole_coupling_size_MHz": 0.198, "highest_NQR_line_MHz": 0.151}, "H2": {"Vzz_1e21_V_per_m2": 2.85, "asymmetry": 0.07, "isotope": "2H", "quadrupole_coupling_size_MHz": 0.197, "highest_NQR_line_MHz": 0.151}, "H3": {"Vzz_1e21_V_per_m2": 2.86, "asymmetry": 0.06, "isotope": "2H", "quadrupole_coupling_size_MHz": 0.197, "highest_NQR_line_MHz": 0.151}, "H4": {"Vzz_1e21_V_per_m2": 2.78, "asymmetry": 0.04, "isotope": "2H", "quadrupole_coupling_size_MHz": 0.192, "highest_NQR_line_MHz": 0.146}, "H5": {"Vzz_1e21_V_per_m2": 3.26, "asymmetry": 0.08, "isotope": "2H", "quadrupole_coupling_size_MHz": 0.225, "highest_NQR_line_MHz": 0.174}, "H6": {"Vzz_1e21_V_per_m2": 2.82, "asymmetry": 0.06, "isotope": "2H", "quadrupole_coupling_size_MHz": 0.195, "highest_NQR_line_MHz": 0.149}, "H7": {"Vzz_1e21_V_per_m2": 2.57, "asymmetry": 0.07, "isotope": "2H", "quadrupole_coupling_size_MHz": 0.178, "highest_NQR_line_MHz": 0.136}, "H8": {"Vzz_1e21_V_per_m2": 2.86, "asymmetry": 0.06, "isotope": "2H", "quadrupole_coupling_size_MHz": 0.198, "highest_NQR_line_MHz": 0.152}, "H9": {"Vzz_1e21_V_per_m2": 2.85, "asymmetry": 0.05, "isotope": "2H", "quadrupole_coupling_size_MHz": 0.197, "highest_NQR_line_MHz": 0.15}, "H10": {"Vzz_1e21_V_per_m2": 2.85, "asymmetry": 0.08, "isotope": "2H", "quadrupole_coupling_size_MHz": 0.197, "highest_NQR_line_MHz": 0.151}, "H11": {"Vzz_1e21_V_per_m2": 3.38, "asymmetry": 0.19, "isotope": "2H", "quadrupole_coupling_size_MHz": 0.234, "highest_NQR_line_MHz": 0.186}, "H12": {"Vzz_1e21_V_per_m2": 2.87, "asymmetry": 0.06, "isotope": "2H", "quadrupole_coupling_size_MHz": 0.198, "highest_NQR_line_MHz": 0.152}, "H13": {"Vzz_1e21_V_per_m2": 2.8, "asymmetry": 0.06, "isotope": "2H", "quadrupole_coupling_size_MHz": 0.194, "highest_NQR_line_MHz": 0.148}, "O1": {"Vzz_1e21_V_per_m2": 13.4, "asymmetry": 0.27, "isotope": "17O", "quadrupole_coupling_size_MHz": 8.28, "highest_NQR_line_MHz": 2.45}, "O2": {"Vzz_1e21_V_per_m2": -14.2, "asymmetry": 0.04, "isotope": "17O", "quadrupole_coupling_size_MHz": 8.77, "highest_NQR_line_MHz": 2.63}, "O3": {"Vzz_1e21_V_per_m2": 12.4, "asymmetry": 0.23, "isotope": "17O", "quadrupole_coupling_size_MHz": 7.69, "highest_NQR_line_MHz": 2.28}, "O4": {"Vzz_1e21_V_per_m2": 11.8, "asymmetry": 0.26, "isotope": "17O", "quadrupole_coupling_size_MHz": 7.28, "highest_NQR_line_MHz": 2.16}, "N": {"Vzz_1e21_V_per_m2": -10.5, "asymmetry": 0.27, "Vzz_axis": "at 74° to the line to its nearest atom, an H", "isotope": "14N", "quadrupole_coupling_size_MHz": 5.17, "highest_NQR_line_MHz": 4.23}, "S": {"Vzz_1e21_V_per_m2": 3.3, "asymmetry": 0.44, "isotope": "33S", "quadrupole_coupling_size_MHz": 5.53, "highest_NQR_line_MHz": 2.85}}}, "structure": {"cell": {"a": 8.082, "b": 5.144, "c": 15.122, "beta": 100.46}, "sites": [["C", "2a", 0.0809, 0, 0.2679], ["C", "2a", 0.1406, 0.2547, 0.9785], ["C", "2a", 0.1647, 0.3382, 0.4499], ["C", "2a", 0.1644, 0.3372, 0.5417], ["C", "2a", 0.1739, 0.0429, 0.9274], ["C", "2a", 0.2411, 0.1425, 0.3105], ["C", "2a", 0.2282, 0.2868, 0.0659], ["C", "2a", 0.2496, 0.1444, 0.4117], ["C", "2a", 0.2482, 0.1419, 0.5959], ["C", "2a", 0.2922, 0.8583, 0.9643], ["C", "2a", 0.3342, 0.9497, 0.4658], ["C", "2a", 0.3329, 0.9489, 0.5577], ["C", "2a", 0.3506, 0.1046, 0.1006], ["C", "2a", 0.3824, 0.888, 0.0509], ["H", "2a", 0.0471, 0.3971, 0.9501], ["H", "2a", 0.0985, 0.4896, 0.4077], ["H", "2a", 0.0993, 0.4912, 0.5704], ["H", "2a", 0.1076, 0.0232, 0.8587], ["H", "2a", 0.1593, 0.5605, 0.7564], ["H", "2a", 0.2055, 0.4542, 0.1056], ["H", "2a", 0.2322, 0.343, 0.2863], ["H", "2a", 0.2486, 0.1399, 0.6676], ["H", "2a", 0.315, 0.6904, 0.9252], ["H", "2a", 0.403, 0.7993, 0.4376], ["H", "2a", 0.3849, 0.8227, 0.2799], ["H", "2a", 0.3983, 0.7953, 0.599], ["H", "2a", 0.4777, 0.7485, 0.0795], ["O", "2a", 0.0521, 0.6518, 0.7353], ["O", "2a", 0.0789, 0.7751, 0.2435], ["O", "2a", 0.3716, 0.5076, 0.7914], ["O", "2a", 0.4817, 0.4296, 0.2249], ["N", "2a", 0.3881, 0.0203, 0.2851], ["S", "2a", 0.4755, 0.1543, 0.2076]], "relaxed_in": "r²SCAN+rVV10", "starting_structure": "a measured one from the Crystallography Open Database"}, "ground_state": {"method": "r²SCAN+rVV10", "program": "dft", "energy_above_hull_meV_per_atom": 218, "magnetic_order": "none"}, "notes_on_the_results": {"notes": ["By Löwdin's projections, N's p orbital along the axis of Vzz holds 1.74 electrons, and the two across it 1.24 each on average. These counts move charge from anions to cations, so they compare only between sites with like neighbours, and to about 0.03 electron. In our tests such counts followed large changes of a gradient, but not always those of about 10%.", "Where the asymmetry is near 1, Vzz's sign and axis say little.", "The remaining notes are on the crystal's structure and ground state.", "Its volume ends 7% smaller than in the measured structure from which it began. The calculation leaves out thermal and zero-point expansion."]}, "run_times": {"this_property": ["r²SCAN+rVV10 single point with electric field gradients (66 atoms, 72 k-points): 46 s on 16 vCPUs (AMD EPYC).", "r²SCAN+rVV10 single point (66 atoms, 72 k-points): 78 s on 16 vCPUs (Intel Xeon).", "Together these used 33 vCPU-minutes."]}}